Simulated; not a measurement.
{"formula": "Hf2Ni2Rh4B", "space_group": "I4/mmm", "property": "magnetic ground state among collinear orders", "method": {"name": "r²SCAN", "program": "dft", "known_error": "On metals of V to Ni other than oxides and halides in our tests, it told rightly whether a magnet has a net moment or is an antiferromagnet in 82 of 96, made strong magnets' net moments 14% too large on average, and gave moments to 13 of 22 that have no magnetic order. Its competing phases and elements may have used any of our builds. Put on one zero, their energies agreed within 0.13 meV per atom in nine of ten, but about one magnetic run in fifty ended in another state."}, "notes": ["The moments are spins alone, and a site's is that within a sphere whose radius is about 0.4 of its atom's shortest bond.", "The values with spin–orbit coupling rest on a further run, with no atom moved and the spins started along c. All the others leave it out.", "Moments that are too large can reverse the polarisation's sign, as they do in iron.", "In our tests r²SCAN made most magnetic metals' net moments too large, a few by over half. A weak moment can be several times too large, and even a large one may not be real."], "caution": "Some of these results are doubtful; see the notes after them.", "structure": {"cell": {"a": 5.646, "c": 7.597}, "sites": [["Hf", "4d", 0, 0.5, 0.25], ["Ni", "4e", 0, 0, 0.2582], ["Rh", "8h", 0.2566, 0.2566, 0], ["B", "2a", 0, 0, 0]], "relaxed_in": "r²SCAN", "starting_structure": "a calculated one from the Alexandria database"}, "values": {"magnetic_order": "ferromagnetic", "kind_of_order_is_decided_in_this_method": true, "net_moment_μB_per_formula_unit": 0.46, "magnetisation_T": 0.044, "site_moments_μB": {"Ni": 0.18, "Rh": 0.06}, "spin_polarisation_at_fermi_level_percent": -63, "with_spin_orbit": {"sizes_of_spin_moments_μB": {"Ni": 0.18}, "net_spin_moment_μB_per_formula_unit": 0.46}, "without_it_on_the_same_k_points": {"sizes_of_spin_moments_μB": {"Ni": 0.18}, "net_spin_moment_μB_per_formula_unit": 0.46}, "list_of_orders": [{"order": "parallel spins", "energy_meV_per_magnetic_atom": 0}, {"order": "no moments", "energy_meV_per_magnetic_atom": 2.6}]}, "ground_state": {"method": "r²SCAN", "program": "dft", "energy_above_hull_meV_per_atom": 0}, "notes_on_the_results": {"notes": ["By their coarse meshes of k-points, the list's energies can be several meV off.", "The polarisation is averaged over about 0.1 eV, and is negative since it favours the minority spin.", "DFT often gives a metal weak moments that the real one lacks, so this one's may not be real.", "This is the lowest state found from nine collinear starts. The list's distances and energies, per Ni, are from rougher runs with fewer k-points, on the structure relaxed from parallel spins. With the full k-points, and relaxed only where that promised a gain, the best other state lies 4.3 meV per Ni higher."]}}